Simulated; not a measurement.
{"formula": "Sr2Pd4CuSb3", "space_group": "P-4m2", "property": "plasma frequency and Fermi velocity", "method": {"name": "r²SCAN", "program": "The DFT code and BoltzTraP2 26.3.1", "known_error": "In our tests on 28 metals, its plasma frequencies missed the measured ones by 13% in the median and were mostly too high, most of all in the magnets Fe and FeSn, at 1.7 and 2.6 times the measured."}, "notes": ["BoltzTraP2 interpolated the bands from 228 irreducible k-points. The sums over the Fermi surface are at 300 K, without spin–orbit coupling. The plasma frequency is Drude's, unscreened. All electrons are taken to have one mean free path λ, which isn't calculated. Correlations that make electrons heavier are left out."], "values": {"plasma_frequency_eV": 4.22, "rms_fermi_velocity_1e5_m_per_s": 5.78, "resistivity_times_mean_free_path_1e-16_ohm_m2": 16.8, "lowest_plasma_frequency_eV": 3.49, "highest_plasma_frequency_eV": 4.55, "resistivity_times_mean_free_path_along_best_axis_1e-16_ohm_m2": 14.2, "resistivity_times_mean_free_path_along_worst_axis_1e-16_ohm_m2": 26.0}, "structure": {"cell": {"a": 4.587, "c": 10.512}, "sites": [["Sr", "2g", 0, 0.5, 0.254], ["Pd", "1a", 0, 0, 0], ["Pd", "1b", 0.5, 0.5, 0], ["Pd", "2g", 0, 0.5, 0.6178], ["Cu", "1c", 0.5, 0.5, 0.5], ["Sb", "1d", 0, 0, 0.5], ["Sb", "2g", 0, 0.5, 0.8676]], "relaxed_in": "r²SCAN", "starting_structure": "a calculated one from the Alexandria database"}, "ground_state": {"method": "r²SCAN", "program": "dft", "energy_above_hull_meV_per_atom": 14, "magnetic_order": "none"}, "notes_on_the_results": {"notes": ["The plasma frequency is 4.55 eV in the ab plane and 3.49 along c, with a root mean square of 4.22. On their own k-mesh, these sums have 0.45 states per eV and atom at the Fermi level.", "The resistivity times λ is 14.2 × 10⁻¹⁶ Ω m² in the ab plane and 26.0 along c, with a harmonic mean of 16.8."]}, "run_times": {"this_property": ["r²SCAN single point with band energies (10 atoms, 196 k-points, bands at 40 k-points): 26 s on 4 vCPUs (AMD EPYC).", "r²SCAN single point with band energies, 4 runs (10 atoms, 196 k-points): from 16 s (bands at 105 k-points) to 37 s (bands at 320 k-points) on 16 vCPUs (AMD EPYC), summing to 1.9 min.", "BoltzTraP2, band interpolation and Boltzmann transport, 3 runs (10 atoms, 6 bands): from 5 s (40 irreducible k-points) to 6 s (105 irreducible k-points) on 4 vCPUs (Intel Xeon), summing to 16 s.", "Together these used 33 vCPU-minutes."]}}